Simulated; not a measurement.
{"material": "amorphous SiO₂/largely crystalline HfO₂ with an oxide layer of 75% Sn and 25% Ag", "family": "dipole layers between amorphous silica and largely crystalline hafnia", "design": {"dopant": "Sn", "codopant": "Ag", "share": 25}, "added_cations_1e14_per_cm2": {"Ag": 1.81, "Sn": 5.44}, "method": "Learned potentials made this structure. NEP89 quenched the two films, and PET-MAD relaxed them, and then, with every mass set to 25 u, melted the middle of the stack at 5000 K, held it at 3200 K for 4.5 ps, cooled it to 1400 K in 9 ps and then to 100 K, and relaxed it. r²SCAN at 500 eV (PAW, Γ point, dipole correction) then relaxed it for up to 12 steps, towards 0.12 eV/Å. Atoms tagged 0 stayed where the potentials put them, and those tagged 2 moved as one body. The undoped stacks' and crystalline oxides' values were calculated beforehand in the DFT code, with the same PAW files. A threshold shift is the vacuum step of a blank, which is the same stack with a layer of HfO₂, less this stack's.", "check_against_measurements": "This method missed its check: for six elements, differences between mean shifts were 0.32 V off, where 0.25 was allowed and predicting no change gives 0.44. That supports a large change's direction, and not its size. The other quantities are unchecked. No measured shift was compared for Ag. No measured shift was compared for Sn.", "limits": "There is no silicon channel, gate metal or fixed charge, and the layer was put at the interface by hand. The potentials have no explicit long-range electrostatics. PET-MAD's energies favour large dipoles more than r²SCAN's do, so it probably exaggerates differences between layers. The slab's free faces can set its gap. The melt's height is fixed by an assumed volume for each oxide, which the added thickness mostly repeats.", "note": "This is one small glass. Its step scatters from glass to glass by 0.6 to 1.2 V, depending on the layer, so only the mean of many is a prediction. A state's shares are as the DFT code divides it among the atoms, and another division would give other shares.", "zero_of_the_shifts": "The blank only adds HfO₂ to HfO₂, which should shift nothing, yet its vacuum step lies 0.26 ± 0.05 V from that of the stack with no layer, for an unknown cause. So the zero of these shifts is unsure by about that much, and those from the blank were mostly more negative than the measured ones. This layer's mean shift is negative from the blank and positive from the stack with no layer, so the calculation doesn't show which way it moves a threshold.", "threshold_shift_of_all_cells_V": {"mean": -0.268, "standard_error": 0.071, "cells": 116, "mean_from_the_stack_with_no_layer": 0.018}, "r2SCAN": {"vacuum_step_hafnia_less_silica_eV": -1.295, "slab_gap_eV": 2.547, "highest_filled_state_shares": {"O": 0.5, "Si": 0.0, "Hf": 0.01, "Sn": 0.01, "Ag": 0.47}, "lowest_empty_state_shares": {"O": 0.59, "Si": 0.03, "Hf": 0.03, "Sn": 0.29, "Ag": 0.06}, "threshold_shift_V": -0.297, "largest_force_left_eV_per_angstrom": 0.118, "dopants": {"Ag": {"effective_coordination_number": 3.71, "oxygen_bond_angstrom": 2.397, "share_of_its_oxygens_on_Si": 0.38, "share_of_its_oxygens_on_Hf": 0.62}, "Sn": {"effective_coordination_number": 4.86, "oxygen_bond_angstrom": 2.014, "share_of_its_oxygens_on_Si": 0.28, "share_of_its_oxygens_on_Hf": 0.6}}, "Si_O_Si_bridges": 43, "oxygens_on_one_Si": 10, "O_O_bonds": 0}, "structure_from_the_learned_potentials": {"cell_angstrom": [10.5, 10.5, 29.0], "elements": "O O O Si O Si O Si O O O Si Si O Si O Si O O Si O O O Si Si O O O Si Si O Si O Si O Si O Si O Si O O Si O Si O O O O Si O O O O O O O O O O Si O Si O Si O O O O O Si O O O O O Hf O Hf Hf Hf Hf O O O O Hf O O Hf O O Hf O O Hf O O Hf O O O Hf O O O O Hf O Hf Hf O O O Hf O Hf O Hf O Hf O O Hf O O O O O O O O O O Hf Hf O Hf O Hf O O Hf O O O O O O Sn Sn Sn O Sn Ag O Sn O O O Ag O O O Sn", "tags": "000101100101110000010110110111000110101010011011010010101100001101010001111121112211212122222212221121112121221222111212111222212112112122122112111111111111111111111", "positions_angstrom": [[5.747, 2.725, 7.681], [1.735, 3.892, 5.713], [0.318, 4.396, 7.859], [6.255, 3.077, 9.19], [6.294, 5.914, 7.541], [4.762, 3.145, 11.842], [0.764, 3.742, 10.389], [0.259, 4.372, 6.232], [9.318, 0.576, 5.451], [7.989, 8.299, 15.003], [5.131, 6.697, 5.446], [9.645, 8.278, 11.272], [0.525, 4.998, 9.313], [2.87, 10.31, 13.345], [8.843, 1.992, 6.111], [10.344, 5.91, 5.828], [7.461, 5.685, 8.643], [9.013, 8.357, 6.091], [1.593, 8.544, 7.815], [6.705, 7.935, 10.701], [6.5, 4.325, 5.49], [5.63, 8.846, 9.867], [10.147, 9.596, 12.123], [5.953, 2.95, 6.092], [1.6, 7.834, 9.279], [4.883, 9.436, 14.893], [3.918, 0.04, 8.678], [9.652, 5.413, 10.157], [9.721, 5.962, 13.507], [4.236, 8.943, 9.048], [9.634, 3.344, 5.621], [9.035, 6.769, 6.293], [1.346, 0.962, 8.483], [9.902, 4.17, 11.248], [8.586, 3.268, 11.381], [6.416, 5.857, 5.912], [0.273, 8.172, 10.125], [2.049, 9.017, 6.332], [6.904, 1.796, 9.962], [10.226, 0.905, 8.514], [6.937, 6.496, 9.964], [4.352, 7.884, 7.784], [3.193, 3.701, 6.441], [1.605, 6.199, 9.215], [3.688, 0.022, 14.755], [0.735, 9.336, 5.475], [2.978, 8.382, 9.948], [4.275, 4.013, 13.147], [9.304, 1.963, 7.68], [7.465, 2.094, 11.463], [8.743, 6.346, 7.866], [9.842, 10.011, 7.787], [0.314, 1.617, 12.295], [4.4, 3.028, 5.528], [8.189, 8.625, 10.658], [3.531, 5.275, 6.922], [5.167, 3.677, 10.303], [3.511, 2.134, 11.552], [7.236, 1.981, 5.776], [2.794, 10.474, 6.44], [9.833, 9.723, 6.187], [7.792, 6.409, 5.338], [9.771, 0.594, 11.638], [8.244, 0.852, 12.142], [3.943, 6.858, 6.548], [9.772, 0.819, 10.047], [7.516, 4.09, 8.96], [9.521, 7.114, 12.362], [2.828, 7.73, 5.734], [3.059, 2.506, 7.563], [2.815, 0.906, 7.793], [6.166, 7.835, 12.23], [2.484, 4.444, 16.177], [4.16, 2.595, 17.941], [0.389, 6.513, 14.488], [4.255, 1.556, 14.765], [0.667, 5.619, 23.232], [7.503, 2.781, 18.062], [9.182, 4.003, 18.035], [0.946, 1.054, 19.63], [2.418, 8.283, 22.127], [7.666, 5.619, 23.232], [0.067, 7.519, 17.731], [3.872, 5.091, 18.533], [7.668, 6.872, 21.648], [6.006, 0.24, 19.836], [9.416, 8.282, 22.13], [5.833, 2.777, 19.991], [7.665, 4.148, 21.844], [5.914, 3.032, 22.134], [0.666, 9.398, 21.844], [9.415, 4.471, 23.659], [7.668, 0.367, 23.238], [7.664, 1.621, 21.656], [1.36, 2.011, 17.82], [0.666, 0.366, 23.238], [5.921, 9.72, 23.66], [2.416, 4.469, 23.662], [4.021, 3.495, 15.096], [2.394, 2.799, 20.002], [7.669, 9.4, 21.841], [6.013, 8.055, 19.995], [7.645, 6.618, 19.497], [1.71, 2.373, 14.602], [5.911, 1.664, 23.611], [5.601, 3.858, 16.133], [2.415, 6.912, 23.6], [0.428, 6.704, 19.521], [5.916, 6.914, 23.602], [4.165, 5.619, 23.23], [5.762, 3.982, 18.283], [4.163, 4.146, 21.842], [9.414, 9.718, 23.662], [9.418, 1.662, 23.611], [1.038, 6.101, 16.348], [9.377, 8.045, 19.963], [6.016, 9.339, 18.385], [2.414, 1.659, 23.613], [9.497, 9.338, 18.009], [5.914, 4.474, 23.656], [4.23, 1.292, 19.558], [5.97, 5.51, 19.751], [9.273, 5.453, 19.611], [2.414, 3.029, 22.137], [0.666, 6.871, 21.647], [4.167, 6.872, 21.647], [2.419, 9.717, 23.657], [2.286, 7.574, 16.411], [9.419, 6.912, 23.604], [9.541, 0.219, 19.541], [2.354, 7.484, 19.822], [0.666, 1.619, 21.655], [5.909, 6.608, 15.415], [4.447, 7.952, 17.978], [9.414, 3.031, 22.136], [4.275, 6.742, 19.54], [4.163, 1.62, 21.655], [5.919, 8.283, 22.128], [2.636, 0.195, 20.069], [4.168, 0.366, 23.238], [4.171, 9.399, 21.844], [9.451, 2.763, 19.816], [7.79, 1.382, 19.49], [0.666, 4.146, 21.845], [9.751, 2.838, 16.426], [4.306, 10.397, 17.975], [7.68, 7.878, 17.824], [10.012, 10.345, 16.24], [6.185, 2.487, 12.372], [2.47, 3.713, 18.163], [7.821, 6.506, 16.06], [0.64, 1.447, 16.039], [1.043, 9.839, 18.345], [6.177, 8.103, 14.178], [7.753, 3.43, 15.298], [2.503, 10.419, 15.918], [2.174, 1.567, 12.84], [7.395, 5.269, 17.749], [0.925, 5.009, 18.307], [8.325, 5.582, 14.221], [10.294, 8.876, 14.567], [10.314, 4.667, 12.715], [9.532, 5.527, 16.587], [7.672, 10.434, 17.941], [2.741, 9.128, 17.53]]}, "structure_after_r2SCAN": {"cell_angstrom": [10.5, 10.5, 29.0], "elements": "O O O Si O Si O Si O O O Si Si O Si O Si O O Si O O O Si Si O O O Si Si O Si O Si O Si O Si O Si O O Si O Si O O O O Si O O O O O O O O O O Si O Si O Si O O O O O Si O O O O O Hf O Hf Hf Hf Hf O O O O Hf O O Hf O O Hf O O Hf O O Hf O O O Hf O O O O Hf O Hf Hf O O O Hf O Hf O Hf O Hf O O Hf O O O O O O O O O O Hf Hf O Hf O Hf O O Hf O O O O O O Sn Sn Sn O Sn Ag O Sn O O O Ag O O O Sn", "tags": "000101100101110000010110110111000110101010011011010010101100001101010001111121112211212122222212221121112121221222111212111222212112112122122112111111111111111111111", "positions_angstrom": [[5.747, 2.725, 7.681], [1.735, 3.892, 5.713], [0.318, 4.396, 7.859], [6.28, 3.077, 9.167], [6.294, 5.914, 7.541], [4.851, 3.321, 11.755], [0.823, 3.716, 10.356], [0.259, 4.372, 6.232], [9.318, 0.576, 5.451], [8.295, 8.501, 14.746], [5.131, 6.697, 5.446], [9.691, 8.324, 11.198], [0.577, 4.987, 9.304], [3.127, 10.55, 13.169], [8.843, 1.992, 6.111], [10.344, 5.91, 5.828], [7.461, 5.685, 8.643], [9.013, 8.357, 6.091], [1.593, 8.544, 7.815], [6.759, 7.975, 10.643], [6.5, 4.325, 5.49], [5.677, 8.868, 9.806], [10.185, 9.623, 12.073], [5.953, 2.95, 6.092], [1.644, 7.829, 9.268], [5.163, 9.679, 14.697], [3.918, 0.04, 8.678], [9.704, 5.395, 10.134], [9.974, 6.048, 13.394], [4.259, 8.95, 9.039], [9.634, 3.344, 5.621], [9.035, 6.769, 6.293], [1.346, 0.962, 8.483], [9.974, 4.167, 11.226], [8.65, 3.285, 11.388], [6.416, 5.857, 5.912], [0.31, 8.214, 10.057], [2.049, 9.017, 6.332], [6.939, 1.805, 9.941], [10.226, 0.905, 8.514], [6.972, 6.512, 9.956], [4.352, 7.884, 7.784], [3.193, 3.701, 6.441], [1.65, 6.195, 9.211], [3.988, 0.283, 14.55], [0.735, 9.336, 5.475], [3.013, 8.381, 9.947], [4.476, 4.277, 13.008], [9.304, 1.963, 7.68], [7.507, 2.126, 11.437], [8.743, 6.346, 7.866], [9.842, 10.011, 7.787], [0.358, 1.627, 12.333], [4.4, 3.028, 5.528], [8.238, 8.669, 10.582], [3.531, 5.275, 6.922], [5.235, 3.788, 10.213], [3.552, 2.387, 11.43], [7.236, 1.981, 5.776], [2.794, 10.474, 6.44], [9.833, 9.723, 6.187], [7.792, 6.409, 5.338], [9.805, 0.63, 11.645], [8.273, 0.887, 12.138], [3.943, 6.858, 6.548], [9.801, 0.868, 10.054], [7.516, 4.09, 8.96], [9.627, 7.118, 12.224], [2.828, 7.73, 5.734], [3.059, 2.506, 7.563], [2.815, 0.906, 7.793], [6.239, 7.902, 12.171], [2.876, 4.706, 15.968], [4.584, 2.871, 17.684], [0.72, 6.668, 14.237], [4.586, 1.79, 14.587], [1.141, 5.911, 22.985], [7.942, 3.05, 17.847], [9.618, 4.273, 17.818], [1.387, 1.32, 19.41], [2.892, 8.576, 21.88], [8.139, 5.912, 22.985], [0.534, 7.786, 17.498], [4.309, 5.36, 18.329], [8.141, 7.164, 21.402], [6.446, 0.521, 19.582], [9.89, 8.575, 21.883], [6.272, 3.054, 19.745], [8.138, 4.44, 21.597], [6.387, 3.324, 21.887], [1.139, 9.691, 21.598], [9.888, 4.764, 23.412], [8.141, 0.66, 22.991], [8.138, 1.914, 21.41], [1.803, 2.281, 17.616], [1.14, 0.659, 22.992], [6.394, 10.013, 23.413], [2.89, 4.762, 23.415], [4.4, 3.727, 14.946], [2.854, 3.076, 19.765], [8.142, 9.693, 21.594], [6.473, 8.34, 19.741], [8.1, 6.889, 19.281], [1.996, 2.616, 14.433], [6.385, 1.956, 23.364], [6.021, 4.117, 15.903], [2.888, 7.204, 23.353], [0.888, 6.978, 19.286], [6.39, 7.207, 23.355], [4.638, 5.912, 22.983], [6.197, 4.257, 18.054], [4.636, 4.439, 21.595], [9.888, 10.011, 23.416], [9.891, 1.954, 23.364], [1.447, 6.369, 16.108], [9.844, 8.326, 19.722], [6.455, 9.627, 18.138], [2.887, 1.952, 23.366], [9.938, 9.59, 17.802], [6.387, 4.766, 23.409], [4.668, 1.566, 19.315], [6.42, 5.789, 19.52], [9.727, 5.734, 19.388], [2.888, 3.322, 21.89], [1.139, 7.164, 21.4], [4.64, 7.164, 21.4], [2.892, 10.01, 23.41], [2.715, 7.84, 16.135], [9.892, 7.205, 23.357], [9.984, 0.498, 19.311], [2.819, 7.782, 19.559], [1.14, 1.912, 21.408], [6.236, 6.852, 15.359], [4.903, 8.216, 17.724], [9.888, 3.324, 21.889], [4.736, 7.022, 19.298], [4.637, 1.913, 21.408], [6.392, 8.576, 21.881], [3.088, 0.471, 19.845], [4.642, 0.659, 22.991], [4.644, 9.692, 21.597], [9.919, 3.035, 19.581], [8.239, 1.648, 19.254], [1.14, 4.439, 21.598], [10.172, 3.063, 16.266], [4.726, 10.662, 17.734], [8.144, 8.136, 17.594], [10.393, 10.558, 16.006], [6.22, 2.565, 12.295], [2.903, 3.994, 17.945], [8.187, 6.748, 15.894], [1.034, 1.651, 15.887], [1.476, 10.11, 18.126], [6.428, 8.299, 14.074], [8.153, 3.497, 15.135], [2.837, 10.687, 15.742], [2.265, 1.744, 12.699], [7.832, 5.523, 17.544], [1.382, 5.3, 18.088], [8.606, 5.699, 14.167], [10.686, 8.991, 14.44], [10.474, 4.685, 12.658], [9.964, 5.809, 16.404], [8.12, 10.703, 17.712], [3.171, 9.362, 17.311]]}, "run_times": ["melt and quench of 2 cells with the learned potential PET-MAD, 64 runs (165 atoms): 2,189 to 5,012 s each on 4 vCPUs (AMD EPYC, Intel Xeon).", "r²SCAN relaxation, 127 runs (165 atoms): 136 to 1,533 s each on 16 vCPUs (AMD EPYC, Intel Xeon).", "HSE06 single point, 4 runs (165 atoms): 758 to 1,166 s each on 16 vCPUs (Intel Xeon)."]}